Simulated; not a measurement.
{"formula": "YScSe2", "space_group": "R-3m", "property": "Bader charges", "method": {"name": "r²SCAN, with Bader's analysis of the density", "program": "our DFT code", "known_error": "In our tests on over 100 crystals, our DFT code's and VASP's mean charges of an element differed by 0.01 e in the median, and by about 0.3 e at most, in perchlorates, where our DFT code's match a calculation with all the electrons."}, "notes": ["A Bader charge is not an oxidation state: in a salt it's usually smaller, and in an alloy it also counts how the atoms share the space.", "Our own script averages the atoms' charges, and gives any maximum of the density on a bond between two like atoms of a non-metal or metalloid to those atoms.", "Electrons between the atoms, as in an electride, count as an atom's unless the density has a maximum there."], "caution": "The crystal's structure or ground state is in some doubt; see the notes after the results.", "structure": {"cell": {"a": 3.968, "c": 19.459}, "sites": [["Y", "3a", 0, 0, 0], ["Sc", "3b", 0, 0, 0.5], ["Se", "6c", 0, 0, 0.2448]], "relaxed_in": "r²SCAN", "starting_structure": "a calculated one from the Alexandria database"}, "values": {"mean_charges_e": {"Y": 1.69, "Sc": 1.57, "Se": -1.63}, "mean_basin_volumes_Å3": {"Y": 15.9, "Sc": 11.8, "Se": 30.3}}, "ground_state": {"method": "r²SCAN", "program": "our DFT code", "energy_above_hull_meV_per_atom": 26, "magnetic_order": "none"}, "notes_on_the_results": {"notes": ["The remaining notes are on the crystal's structure and ground state.", "Another structure of this formula, one from Alexandria in space group R3m, lies 13 meV per atom below the crystal."]}, "run_times": {"this_property": ["Our DFT code, r²SCAN single point with Bader charges (4 atoms, 2,704 k-points): 26 s on 4 vCPUs (Intel Xeon)."]}}